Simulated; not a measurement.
{"formula": "Sc2TiAlO", "space_group": "P4/mmm", "property": "magnetic ground state among collinear orders", "method": {"name": "r²SCAN", "program": "dft", "known_error": "On metals with no moment on V to Ni or in an f shell in our tests, it told rightly whether a magnet has a net moment or is an antiferromagnet in 4 of 7, gave moments to 7 of 18 that have no magnetic order, and made weak magnets' moments several times too large. Its competing phases and elements may have used any of our builds. Put on one zero, their energies agreed within 0.13 meV per atom in nine of ten, but about one magnetic run in fifty ended in another state."}, "notes": ["The moments are spins alone, and a site's is that within a sphere whose radius is about 0.4 of its atom's shortest bond.", "r²SCAN can give a metal moments that are too large, or that the real one lacks, and can choose the wrong order."], "caution": "Some of these results are doubtful; see the notes after them.", "structure": {"cell": {"a": 4.426, "c": 4.058}, "sites": [["Sc", "2e", 0, 0.5, 0.5], ["Ti", "1a", 0, 0, 0], ["Al", "1c", 0.5, 0.5, 0], ["O", "1b", 0, 0, 0.5]], "relaxed_in": "r²SCAN", "starting_structure": "a calculated one from the Alexandria database"}, "values": {"magnetic_order": "antiferromagnetic", "kind_of_order_is_decided_in_this_method": true, "net_moment_μB_per_formula_unit": 0.0, "site_moments_μB": {"Ti": [0.65, -0.65]}, "list_of_orders": [{"order": "the ground state's order (spins opposed in all of the Ti–Ti pairs at 4.05 Å and all at 4.42 Å)", "energy_meV_per_magnetic_atom": -43}, {"order": "spins opposed in none of the Ti–Ti pairs at 4.05 Å and all at 4.42 Å (0.4 μB on Ti)", "energy_meV_per_magnetic_atom": -20}, {"order": "spins opposed in none of the Ti–Ti pairs at 4.05 Å and half at 4.42 Å (0.5 μB on Ti)", "energy_meV_per_magnetic_atom": -13.5}, {"order": "parallel spins (0.4 μB on Ti)", "energy_meV_per_magnetic_atom": 0}]}, "ground_state": {"method": "r²SCAN", "program": "dft", "energy_above_hull_meV_per_atom": 78}, "notes_on_the_results": {"notes": ["By their coarse meshes of k-points, the list's energies can be several meV off.", "Spins are opposed in all of the Ti–Ti pairs at 4.06 Å and in all at 4.43 Å. The spins form alternating (111) layers, 2.5 Å apart. The pairs that O bridges at over 140° are Ti–O–Ti at 4.06 Å (180°), all opposed.", "This is the lowest state found from seven collinear starts. The list's distances and energies, per Ti, are from rougher runs with fewer k-points, on the structure relaxed from parallel spins. With the two compared states relaxed and with the full k-points, this state lies 42 meV per Ti below parallel spins. The list leaves out further states, from +2.1 up."]}}